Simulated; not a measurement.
{"formula": "Na2CdSi2O6", "space_group": "Pmn2_1", "property": "orbital make-up of the electronic states", "method": {"name": "r²SCAN, with Löwdin's projections of the states", "program": "our DFT code", "known_error": "In our tests on 61 crystals, our DFT code and VASP agreed within 0.05 eV on a centre and 1 point on a share nine times in ten, but another choice of orbitals often changes a share by 10 to 60% of itself, and typically moves a centre by 0.1 eV, or by 0.3 for an early metal's d and 0.7 for a metal's p."}, "notes": ["Our DFT code projects the states on free atoms' orbitals, made orthogonal by Löwdin's method, and our own script averages over energy, so counts and shares are approximate.", "A shell's centre is the mean energy of the middle 80% of its filled states, over all its element's atoms, and its marks are the means around their 10% and 90% points. Its count includes its share of the bonds, so a formally empty shell has one too.", "What a shell has below the lowest energy that is counted, as in the 2s bands of N, O and F, is left out, so its count can be short.", "In our tests against measurement (in arXiv:1505.05245 and arXiv:2007.11150), r²SCAN put the d states of Zn and Cd 1.6 to 3.2 eV too high.", "Energies are from the valence-band top, and states are counted down to −12 eV, or −17 for Cd 4d. A shell may have gaps between its marks, so its centre is a mean and needn't be a level. Weight in a distant band can pull a mark far out, and the centre too.", "The shares of the highest filled and the lowest empty state are means over any states that are degenerate with them. Those within 0.3 eV can differ, since a flatter band nearby can outweigh that state.", "The remaining notes are on the crystal's structure and ground state.", "The gap in r²SCAN is typically 20 to 30% too narrow, by our tests."], "caution": "Some of these results are doubtful; see the notes after them.", "structure": {"cell": {"a": 10.415, "b": 7.453, "c": 10.492}, "sites": [["Na", "2a", 0, 0.0078, 0], ["Na", "2a", 0, 0.2244, 0.2345], ["Na", "4b", 0.2251, 0.7849, 0.9945], ["Na", "4b", 0.2414, 0.7283, 0.5176], ["Cd", "2a", 0, 0.2339, 0.764], ["Cd", "2a", 0, 0.4831, 0.5108], ["Cd", "2a", 0, 0.7498, 0.7601], ["Si", "2a", 0, -0.0003, 0.4746], ["Si", "2a", 0, 0.5002, 0.0406], ["Si", "4b", 0.2232, 0.5308, 0.2517], ["Si", "4b", 0.2231, 0.9683, 0.2643], ["O", "2a", 0, 0.1771, 0.564], ["O", "2a", 0, 0.3213, 0.9558], ["O", "2a", 0, 0.6931, 0.9757], ["O", "2a", 0, 0.8036, 0.5385], ["O", "4b", 0.1253, 0.0266, 0.3817], ["O", "4b", 0.1241, 0.4743, 0.1366], ["O", "4b", 0.1359, 0.5229, 0.6992], ["O", "4b", 0.1359, 0.9777, 0.8138], ["O", "4b", 0.1722, 0.0462, 0.1332], ["O", "4b", 0.1759, 0.4497, 0.3856], ["O", "4b", 0.2202, 0.7487, 0.2624]], "relaxed_in": "r²SCAN", "starting_structure": "a calculated one from the Materials Project"}, "values": {"filled_shells": {"Cd 4d": {"electrons_per_atom": 9.9, "centre_eV": -6.05, "lower_mark_eV": -6.6, "upper_mark_eV": -4.1}, "Si 3p": {"electrons_per_atom": 0.9, "centre_eV": -4.3, "lower_mark_eV": -7.4, "upper_mark_eV": -1.5}, "O 2p": {"electrons_per_atom": 5.2, "centre_eV": -2.45, "lower_mark_eV": -6.1, "upper_mark_eV": -0.5}}, "shares_within_0.3_eV_of_the_valence_band_top_percent": {"O 2p": 91, "Cd 4d": 6, "Si 3p": 1, "the rest": 2}, "shares_within_0.3_eV_of_the_conduction_band_bottom_percent": {"O 2p": 7, "Si 3p": 2, "the rest": 91}, "shares_of_the_highest_filled_state_percent": {"O 2p": 91, "Cd 4d": 7, "Si 3p": 1, "the rest": 2}, "shares_of_the_lowest_empty_state_percent": {"O 2p": 4, "Si 3p": 1, "the rest": 94}}, "ground_state": {"method": "r²SCAN", "program": "our DFT code", "energy_above_hull_meV_per_atom": 9, "magnetic_order": "none"}, "notes_on_the_results": {"notes": ["The rest of the states lies in shells that aren't named, such as most elements' outer s, or in no orbital, as between the atoms. At the conduction-band bottom it is so large that the named shells are a poor description. Most metals' empty p shells aren't projected on, so their neighbours' counts and shares take in part of that weight."]}, "run_times": {"this_property": ["Our DFT code, r²SCAN single point with density of states (66 atoms, 36 k-points, 288-point k-mesh for the density of states): 8.3 min on 16 vCPUs (AMD EPYC)."]}}